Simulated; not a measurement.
{"formula": "NdNiO2", "space_group": "P4/mmm", "property": "band gap", "method": {"name": "HSE06, without phonons or spin–orbit coupling", "program": "our DFT code", "known_error": "In our tests HSE06 left no gap in two magnets that are measured to have one of about 1 eV or more."}, "notes": ["The calculation keeps the crystal's symmetry, so it could miss a gap that needs orbitals or charges to order, or atoms to pair.", "The remaining notes are on the crystal's structure and ground state.", "Nd is calculated as trivalent, with its 4f electrons held in the core, so their moment and levels are left out. Its PAW file is pslibrary's, regenerated with an added f projector that was set by agreement with VASP.", "r²SCAN+U can choose the wrong magnetic order, or give one to a crystal that really has none."], "caution": "The crystal's structure or ground state is in some doubt; see the notes after the results.", "values": {"band_gap_eV": 0.0, "sizes_of_the_largest_moments_within_atomic_spheres_μB": {"Ni": 1.2}}, "structure": {"cell": {"a": 3.948, "c": 3.251}, "sites": [["Nd", "1a", 0, 0, 0], ["Ni", "1d", 0.5, 0.5, 0.5], ["O", "2e", 0, 0.5, 0.5]], "relaxed_in": "r²SCAN+U (U = 2.4 eV on Ni)", "starting_structure": "a measured one from the Crystallography Open Database"}, "ground_state": {"method": "r²SCAN+U", "program": "our DFT code", "energy_above_hull_meV_per_atom": 254, "band_gap_eV": 0.0, "magnetic_order_without_4f_moments": "antiferromagnetic"}, "notes_on_the_results": {"notes": ["The valence and conduction bands overlap, by at least 0.66 eV.", "The remaining notes are on the crystal's structure and ground state.", "The lowest calculated mixture of competing phases rests on the fitted energy of Ni, with which that metal's compounds are usually off by 0.1 eV for each of its atoms, and seldom by over 0.3. Alloys and other metal-rich compounds of Ni are left out in r²SCAN+U, and one of them might lower the mixture.", "The crystal comes out as a metal with its U, which suits insulators: a U favours moments, and an order of charges or orbitals that would open a gap can be missed."]}, "run_times": {"this_property": ["Our DFT code, HSE06 single point with band energies, 2 runs (8 atoms, 200 k-points, bands at 5 k-points, spin-polarised): 5.8 to 6.7 min each on 16 vCPUs (AMD EPYC).", "Our DFT code, PBEsol+U single point, 2 runs (8 atoms, 45 k-points, spin-polarised): 4 s each on 4 vCPUs (AMD EPYC).", "Our DFT code, PBEsol+U search for the lowest filling of the orbitals (8 atoms, 45 k-points, spin-polarised, light settings): 4 s on 4 vCPUs (AMD EPYC).", "Together these used 3.3 vCPU-hours."]}}